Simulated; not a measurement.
{"formula": "V3NiIr2Ga2Al", "space_group": "Amm2", "property": "relaxed structure and formation energy", "method": {"name": "r²SCAN", "program": "dft", "known_error": "On magnetic metals in our tests, it missed measured formation enthalpies by 0.08 eV per atom and volumes by 2% on average. Its competing phases and elements may have used any of our builds. Put on one zero, their energies agreed within 0.13 meV per atom in nine of ten, but about one magnetic run in fifty ended in another state."}, "notes": ["A learned potential took the relaxation's first steps, and DFT finished it. No distortion of lower symmetry was looked for, except any that an order of spins or orbitals brings, so the crystal may be unstable against one.", "The values with spin–orbit coupling rest on a further run, with no atom moved and the spins started along c. All the others leave it out.", "The hull is built from a list of measured and predicted phases of these elements, in the same method. Most of those were relaxed by a learned potential and then loosely by DFT, which in a few left the potential's cell as it was.", "In our tests the cohesive energies of 22 transition metals missed by 0.4 eV per atom on average, and a compound carries its elements' errors in proportion.", "The states at the Fermi level are averaged over about 0.1 eV.", "A label such as V1 counts that element's sites, in the structure's order.", "Our list of phases has no other structure of this formula, so none was compared.", "r²SCAN can give a metal moments that are too large, or that the real one lacks, and can choose the wrong order."], "values": {"formation_energy_eV_per_atom": -0.511, "energy_above_hull_meV_per_atom": 102, "cohesive_energy_eV_per_atom": 5.2, "band_gap_eV": 0.0, "states_at_fermi_level_per_eV_per_atom": 0.44, "unenhanced_sommerfeld_coefficient_mJ_per_K2_per_mol_of_atoms": 1.04, "density_g_per_cm3": 10.35, "volume_Å3_per_atom": 13.59, "magnetic_order": "antiferromagnetic", "kind_of_order_is_decided_in_this_method": true, "net_moment_μB_per_formula_unit": 0.0, "formation_energy_with_spin_orbit_eV_per_atom": -0.51, "band_gap_with_spin_orbit_eV": 0.0, "states_at_fermi_level_with_spin_orbit_per_eV_per_atom": 0.47, "dimensions_of_bonding": 3, "is_polar": true, "nearest_neighbours_Å": {"Ni–Al": 2.42, "Ni–Ga": 2.43, "Ir–Al": 2.56, "V–Ni": 2.6, "V–Ir": 2.63}, "neighbours": {"V1": "1 Ni at 2.60 Å, 4 Ir at 2.63 Å, 4 Ga at 2.77 Å, 2 V at 2.79 Å and 2 Al at 2.89 Å", "V2": "4 Ir (2 at 2.65 and 2 at 2.66 Å), 1 Ni at 2.67 Å, 4 Ga (2 at 2.74 and 2 at 2.83 Å), 2 Al at 2.78 Å and 2 V at 2.79 Å", "Ni": "2 Al at 2.42 Å, 4 Ga at 2.43 Å, 3 V (1 at 2.60 and 2 at 2.67 Å) and 2 Ni at 2.79 Å", "Ir": "1 Al at 2.56 Å, 2 Ga at 2.60 Å, 6 V (2 at 2.63, 2 at 2.65 and 2 at 2.66 Å) and 2 Ir at 2.79 Å", "Ga": "2 Ni at 2.43 Å, 2 Ir at 2.60 Å, 6 V (2 at 2.74, 2 at 2.77 and 2 at 2.83 Å) and 2 Ga at 2.79 Å [anticuboctahedron]", "Al": "2 Ni at 2.42 Å, 2 Ir at 2.56 Å, 6 V (4 at 2.78 and 2 at 2.89 Å) and 2 Al at 2.79 Å [anticuboctahedron]"}, "shortest_distances_of_other_pairs_Å": {"Ga–Al": 3.42}, "lowest_mixture_of_other_formulas": [{"formula": "V3Ir", "space_group": "Pm-3n", "share_of_atoms": 0.422, "formation_energy_eV_per_atom": -0.563, "structure_is_from": "the Materials Project"}, {"formula": "Ni2Ga3", "space_group": "P-3m1", "share_of_atoms": 0.278, "formation_energy_eV_per_atom": -0.426, "structure_is_from": "the Materials Project"}, {"formula": "IrAl", "space_group": "Pm-3m", "share_of_atoms": 0.222, "formation_energy_eV_per_atom": -1.037, "structure_is_from": "the Materials Project"}, {"formula": "V2Ga5", "space_group": "P4/mbm", "share_of_atoms": 0.06, "formation_energy_eV_per_atom": -0.305, "structure_is_from": "the Materials Project"}, {"formula": "Ir4Ga9", "space_group": "I4_1/acd", "share_of_atoms": 0.018, "formation_energy_eV_per_atom": -0.486, "structure_is_by_analogy": true}], "energy_above_that_mixture_meV_per_atom": 102}, "structure": {"cell": {"a": 2.788, "b": 12.332, "c": 7.117}, "sites": [["V", "2a", 0, 0, 0], ["V", "4d", 0, 0.1875, 0.4477], ["Ni", "2a", 0, 0, 0.6346], ["Ir", "4e", 0.5, 0.1633, 0.1337], ["Ga", "4e", 0.5, 0.1412, 0.7699], ["Al", "2b", 0.5, 0, 0.3565]], "relaxed_in": "r²SCAN", "before_relaxation": {"source": "a calculated one from the Open Quantum Materials Database", "space_group": "Amm2", "cell": {"a": 2.785, "b": 12.404, "c": 7.148}, "sites": [["V", "2a", 0, 0, 0], ["V", "4d", 0, 0.1878, 0.445], ["Ni", "2a", 0, 0, 0.6297], ["Ir", "4e", 0.5, 0.1643, 0.1318], ["Ga", "4e", 0.5, 0.1406, 0.7681], ["Al", "2b", 0.5, 0, 0.3527]]}}, "notes_on_the_results": {"notes": ["The formation energy is relative to bcc V, ferromagnetic fcc Ni, fcc Ir, α-Ga and fcc Al."]}, "run_times": {"relaxation_and_ground_state": ["The learned potential PET-OMat, first guess at the structure, which DFT may not use (9 atoms): 7 s on 4 vCPUs (AMD EPYC).", "r²SCAN single point, 10 runs (9 atoms): from 12 s (84 k-points, spin-polarised) to 61 s (270 k-points, spin-polarised, light settings) on 4 vCPUs, summing to 6.7 min.", "r²SCAN single point, 12 runs (spin-polarised): from 13 s (18 atoms, 150 k-points, light settings) to 2.1 min (36 atoms, 75 k-points, light settings) on 16 vCPUs, summing to 8.8 min.", "r²SCAN relaxation, 4 runs (spin-polarised): from 14 s to 67 s (both of those: 9 atoms, 351 k-points, 5 steps) on 16 vCPUs, summing to 2.8 min.", "r²SCAN single point with band energies (18 atoms, 360 k-points, bands at 166 k-points, spin-polarised): 65 s on 16 vCPUs (AMD EPYC).", "r²SCAN single point with density of states (18 atoms, 90 k-points, 720-point k-mesh for the density of states, spin-polarised): 31 s on 16 vCPUs (AMD EPYC).", "r²SCAN+SOC single point with density of states (18 atoms, 90 k-points, 720-point k-mesh for the density of states): 4.0 min on 16 vCPUs (Intel Xeon).", "Together these used 5.1 vCPU-hours."]}}